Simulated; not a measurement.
{"material": "amorphous Zr₅₄La₃₈Ba₈ oxide", "nominal_atomic_percent": {"Ba": 2.93, "La": 13.92, "O": 63.37, "Zr": 19.78}, "how_its_cells_were_made": "The learned potential PET-MAD-S 1.6 cooled 6 melts of about 101 atoms (starting temperature 3800 to 4300 K) at 84 to 96 K/ps, with its pressure corrected to DFT's, to 45% of their starting temperature, and then to 300 K in a few ps. VASP, in r²SCAN+rVV10 without spin, then relaxed each glass's atoms and volume at 0 K. Springs kept the hot anions from pairing. So fast a quench leaves more disorder than a real glass has, and the composition may really crystallise or unmix.", "cell": "Number 4 of 6. One cell's values scatter about the glass's.", "atoms_in_the_cell": {"Ba": 3, "La": 14, "O": 64, "Zr": 20}, "structure": {"method": "A learned potential's quench, last relaxed in r²SCAN+rVV10 by our DFT code.", "cubic_cell_side_angstrom": 11.384, "positions_angstrom": {"Ba": [[1.34, 3.59, 7.16], [3.8, 1.24, 5.48], [9.94, 9.11, 2.89]], "La": [[9.45, 8.64, 7.47], [0.11, 3.44, 11.3], [7.43, 11.04, 5.27], [7.61, 3.31, 10.92], [1.52, 0.06, 2.07], [3.91, 5.74, 5.1], [6.75, 0.04, 9.05], [1.68, 0.31, 8.98], [6.07, 3.22, 3.07], [10.24, 2.2, 3.67], [3.58, 5.68, 10.88], [0.04, 6.31, 4.91], [1.78, 7.37, 8.14], [6.33, 6.95, 1.96]], "O": [[9.51, 9.89, 5.47], [2.0, 5.74, 3.41], [8.05, 1.06, 7.11], [2.88, 10.61, 3.81], [7.16, 9.52, 7.14], [2.57, 9.5, 9.72], [10.27, 3.83, 7.22], [8.12, 3.23, 8.54], [1.73, 11.05, 6.29], [0.09, 2.19, 9.2], [9.04, 10.65, 0.9], [5.99, 10.68, 0.1], [6.35, 1.98, 5.08], [5.27, 0.37, 2.68], [8.42, 7.42, 0.07], [7.34, 4.82, 1.43], [11.36, 11.34, 3.9], [8.39, 0.7, 3.33], [6.92, 9.64, 3.04], [10.63, 5.84, 1.04], [3.39, 10.88, 0.69], [10.64, 1.58, 6.09], [3.67, 8.04, 4.15], [8.61, 6.73, 3.34], [2.88, 1.8, 7.78], [4.12, 2.83, 1.53], [8.2, 4.07, 4.08], [1.05, 8.14, 3.96], [0.46, 11.03, 11.11], [5.57, 7.54, 11.16], [10.59, 11.11, 8.14], [6.76, 1.81, 1.2], [1.09, 9.04, 1.68], [2.8, 4.27, 9.17], [0.45, 8.73, 6.55], [5.96, 5.62, 3.92], [5.56, 4.51, 9.79], [5.45, 1.52, 7.72], [0.97, 6.9, 10.39], [5.43, 9.34, 9.19], [7.51, 6.66, 8.74], [1.14, 2.43, 2.34], [2.91, 7.86, 0.31], [8.34, 9.67, 9.57], [1.82, 5.96, 6.33], [3.7, 3.59, 4.16], [10.45, 6.69, 8.5], [10.74, 4.51, 3.66], [5.71, 1.87, 10.26], [10.65, 8.8, 10.35], [3.27, 8.64, 6.8], [4.53, 8.67, 1.88], [4.91, 4.01, 7.08], [9.64, 3.14, 1.37], [9.23, 6.54, 6.18], [3.18, 1.6, 10.45], [5.17, 10.08, 5.46], [7.36, 4.76, 6.76], [5.92, 6.94, 6.28], [4.01, 5.9, 1.89], [8.87, 1.09, 9.93], [9.64, 4.79, 10.08], [4.32, 6.88, 8.47], [1.91, 4.52, 0.62]], "Zr": [[2.64, 7.5, 2.43], [7.68, 5.8, 4.99], [7.17, 8.08, 10.09], [9.28, 4.99, 2.27], [10.29, 6.7, 10.63], [5.74, 5.57, 8.08], [2.16, 9.24, 5.27], [4.68, 1.18, 0.52], [9.88, 10.77, 10.48], [1.18, 8.9, 11.1], [9.12, 5.16, 8.0], [9.77, 1.89, 8.08], [4.16, 2.75, 9.03], [11.13, 11.05, 5.96], [6.77, 2.72, 6.84], [4.33, 9.31, 11.11], [2.56, 3.94, 2.43], [5.3, 8.67, 7.12], [7.32, 11.32, 1.81], [4.81, 9.92, 3.4]]}}, "density": {"method": "The volume that VASP's r²SCAN+rVV10 gave after the learned potential's quench.", "known_error": "It was 4% from the measured density (root mean square) in 45 oxide glasses and dense films.", "g_per_cm3": 5.86}, "thermal_conductivity": {"method": "Calculated by the harmonic theory of Allen and Feldman, in r²SCAN+rVV10 without spin, by our plane-wave PAW DFT code. That relaxed the cell's atoms again at its volume, to 0.003 eV/Å, and found its force constants by perturbation theory, at 500 eV and Γ. They were interpolated to 4×4×4 wavevectors, with the long-ranged forces of the Born charges. A mode's diffusivity sums its couplings to the others by the heat flux, and we gave that sum's delta function a Gaussian's standard deviation of 0.97 meV, which is four spacings of the lower half of the modes. The modes have Bose–Einstein statistics, and the structure is frozen at every temperature. Anharmonicity, the long free paths of sound waves, any electrons' heat and a film's interfaces are left out.", "known_error": "It usually reads low, and it failed its check on films. For about 55 bulk oxide glasses at room temperature, it gave a median 0.8 of the measured value, and 0.65 to 1.1 for eight in ten. About a quarter of those were measured as diffusivities, which we multiplied by our own heat capacities. For 19 oxide and nitride films the median was 0.8 too, but that range was 0.5 to 1.6, and it predicted the changes between one laboratory's films no better than assuming none. In–Zn and In–Ga–Zn oxides read 0.45 to 0.75, and no oxide of Hf or Zr could be checked. Other temperatures are nearly unchecked, and the cold values can be much lower still, as Si₃N₄'s was at 100 K.", "at_300_k_w_per_m_k": 0.787, "along_x_y_and_z_at_300_k_w_per_m_k": [0.792, 0.782, 0.787], "by_temperature_w_per_m_k": {"100 K": 0.413, "150 K": 0.565, "200 K": 0.669, "250 K": 0.74, "300 K": 0.787, "400 K": 0.844, "500 K": 0.873, "600 K": 0.891}}, "dielectric_response": {"method": "Perturbation theory in r²SCAN+rVV10 by our DFT code, on a shifted 2×2×2 mesh, with the ions' part from the harmonic modes at Γ. One soft mode can dominate that part in a cell.", "known_error": "These weren't themselves checked against measurements. In 356 oxide cells both constants were a median 2% above those of a method in VASP, whose static constant erred by about 25% against measured oxides. That one was 1.6 to 1.8 times too high for five of nine films with much La or Zr, and only 0.4 to 0.6 of the four highest measured constants, those of Nb₂O₅, SrTa₂O₆, LaLuO₃ and a bismuth borate.", "electronic_dielectric_constant": 4.37, "static_dielectric_constant": 23.0, "mean_born_charges_e": {"Ba": 2.83, "La": 4.22, "O": -2.57, "Zr": 4.84}}, "run_times": ["r²SCAN+rVV10 relaxation, perturbation theory with a field and Allen–Feldman sums in our DFT code (101 atoms): 677 s on 16 vCPUs (AMD EPYC)."]}